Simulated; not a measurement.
{"formula": "Sc3Zr3PdTe2", "space_group": "P-62m", "property": "relaxed structure and formation energy", "method": {"name": "r²SCAN", "program": "dft", "known_error": "On compounds other than oxides and halides in our tests, it missed measured formation enthalpies by 0.06 eV per atom and volumes by 1.6% on average. Its competing phases and elements may have used any of our builds. Put on one zero, their energies agreed within 0.13 meV per atom in nine of ten, but about one magnetic run in fifty ended in another state."}, "notes": ["A learned potential took the relaxation's first steps, and DFT finished it. No distortion of lower symmetry was looked for, except any that an order of spins or orbitals brings, so the crystal may be unstable against one.", "The values with spin–orbit coupling rest on a further run, with no atom moved. All the others leave it out.", "The hull is built from a list of measured and predicted phases of these elements, in the same method. Most of those were relaxed by a learned potential and then loosely by DFT, which in a few left the potential's cell as it was.", "In our tests the cohesive energies of 22 transition metals missed by 0.4 eV per atom on average, and a compound carries its elements' errors in proportion.", "The states at the Fermi level are averaged over about 0.1 eV.", "Our list of phases has no other structure of this formula, so none was compared."], "structure": {"cell": {"a": 7.858, "c": 3.738}, "sites": [["Sc", "3f", 0.4008, 0, 0], ["Zr", "3g", 0.7519, 0, 0.5], ["Pd", "1a", 0, 0, 0], ["Te", "2d", "1/3", "2/3", 0.5]], "relaxed_in": "r²SCAN", "before_relaxation": {"source": "a calculated one from the Open Quantum Materials Database", "space_group": "P-62m", "cell": {"a": 7.882, "c": 3.718}, "sites": [["Sc", "3f", 0.4, 0, 0], ["Zr", "3g", 0.749, 0, 0.5], ["Pd", "1a", 0, 0, 0], ["Te", "2d", "1/3", "2/3", 0.5]]}}, "values": {"formation_energy_eV_per_atom": -0.737, "energy_above_hull_meV_per_atom": 61, "cohesive_energy_eV_per_atom": 4.94, "band_gap_eV": 0.0, "states_at_fermi_level_per_eV_per_atom": 0.7, "unenhanced_sommerfeld_coefficient_mJ_per_K2_per_mol_of_atoms": 1.65, "density_g_per_cm3": 6.4, "volume_Å3_per_atom": 22.21, "magnetic_order": "none", "formation_energy_with_spin_orbit_eV_per_atom": -0.733, "band_gap_with_spin_orbit_eV": 0.0, "states_at_fermi_level_with_spin_orbit_per_eV_per_atom": 0.7, "dimensions_of_bonding": 3, "is_polar": false, "nearest_neighbours_Å": {"Zr–Pd": 2.7, "Zr–Te": 3.01, "Sc–Te": 3.04}, "neighbours": {"Sc": "4 Te at 3.04 Å, 1 Pd at 3.15 Å and 6 Zr at 3.33 Å", "Zr": "2 Pd at 2.70 Å (88° apart), 2 Te at 3.01 Å, 6 Sc at 3.33 Å and 4 Zr (2 at 3.38 and 2 at 3.74 Å)", "Pd": "6 Zr at 2.70 Å and 3 Sc at 3.15 Å", "Te": "3 Zr at 3.01 Å and 6 Sc at 3.04 Å"}, "shortest_distances_of_other_pairs_Å": {"Sc–Sc": 3.74, "Pd–Pd": 3.74}, "lowest_mixture_of_other_formulas": [{"formula": "ScTe", "space_group": "P6_3/mmc", "share_of_atoms": 0.444, "formation_energy_eV_per_atom": -1.342, "structure_is_from": "the Materials Project"}, {"formula": "Zr", "share_of_atoms": 0.333}, {"formula": "ScPd", "space_group": "Pm-3m", "share_of_atoms": 0.222, "formation_energy_eV_per_atom": -0.908, "structure_is_from": "the Materials Project"}], "energy_above_that_mixture_meV_per_atom": 61}, "notes_on_the_results": {"notes": ["Through its 4 Te, Sc shares edges with 6 Sc, and corners with 8 Sc (Sc–Te–Sc 134°). That count leaves out Zr and Pd.", "The formation energy is relative to hcp Sc (ferromagnetic in r²SCAN, unlike the real metal; the moments lower that metal by about 40 meV per Sc atom), ω-Zr (lower in r²SCAN than its usual form), fcc Pd (ferromagnetic in r²SCAN, unlike the real metal; the moments lower that metal by about 10 meV per Pd atom) and trigonal Te.", "No lower state came from starting with parallel or opposed spins."]}, "run_times": {"relaxation_and_ground_state": ["The learned potential PET-MAD, first guess at the structure, which DFT may not use (9 atoms): 10 s on 4 vCPUs (Intel Xeon).", "r²SCAN single point, 13 runs (9 atoms): from 14 s (250 k-points, light settings) to 76 s (250 k-points, spin-polarised, light settings) on 4 vCPUs, summing to 7.1 min.", "r²SCAN single point, 4 runs (18 atoms, spin-polarised, light settings): from 18 s (5×5×5 k-mesh) to 66 s (180 k-points) on 16 vCPUs (Intel Xeon), summing to 3.0 min.", "r²SCAN relaxation (9 atoms, 250 k-points, 5 steps): 40 s on 4 vCPUs (Intel Xeon).", "r²SCAN single point with band energies (9 atoms, 275 k-points, bands at 132 k-points): 18 s on 16 vCPUs (Intel Xeon).", "r²SCAN single point with density of states (9 atoms, 128 k-points, 1,024-point k-mesh for the density of states): 35 s on 4 vCPUs (Intel Xeon).", "r²SCAN+SOC single point with density of states (9 atoms, 128 k-points, 1,024-point k-mesh for the density of states): 69 s on 16 vCPUs (Intel Xeon).", "Together these used 1.8 vCPU-hours."]}}